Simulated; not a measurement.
{"formula": "Sr3Th3UN8", "space_group": "R-3m", "property": "electric field gradients and quadrupole couplings", "method": {"name": "r²SCAN", "program": "dft", "known_error": "In our tests on 74 crystals, 83 quadrupole couplings of various elements lay typically 10% from the measured ones, and within 25% four times in five, though small ones can be far off."}, "notes": ["The gradients are for atoms at rest. Vzz is the tensor's principal value of largest size. A coupling is the size of eQVzz/h, for the isotope's tabulated quadrupole moment Q (Stone, IAEA, INDC(NDS)-0833, 2021). A site's number counts its element's sites in the structure's order. The gradients are calculated with harder PAW data than usual, which can change the gradients at elements other than U by about a tenth.", "Spin–orbit coupling is left out, which can move the gradients at and beside Th and U. In our tests it moved some heavy elements' by next to nothing, and Bi's in Bi₂Se₃ by over half.", "The remaining notes are on the crystal's structure and ground state.", "In our tests against measurement, r²SCAN bound U₂N₃ too strongly, by 0.12 to 0.15 eV per atom, though it had UN's formation energy right.", "The gap in r²SCAN is typically 20 to 30% too narrow, by our tests.", "With spin–orbit coupling a gap in r²SCAN is usually too narrow, so it needn't be nearer the real one than the gap without."], "structure": {"cell": {"a": 7.321, "c": 18.124}, "sites": [["Sr", "9d", 0.5, 0, 0.5], ["Th", "9e", 0.5, 0, 0], ["U", "3a", 0, 0, 0], ["N", "6c", 0, 0, 0.2623], ["N", "18h", 0.1502, 0.8498, 0.0619]], "relaxed_in": "r²SCAN", "starting_structure": "a calculated one from the Alexandria database"}, "values": {"sites": {"Sr": {"Vzz_1e21_V_per_m2": -7.37, "asymmetry": 0.62, "isotope": "87Sr", "quadrupole_coupling_size_MHz": 54.4, "highest_NQR_line_MHz": 8.78}, "Th": {"Vzz_1e21_V_per_m2": 52.5, "asymmetry": 0.48, "isotope": "229Th", "quadrupole_coupling_size_MHz": 3946, "highest_NQR_line_MHz": 1137}, "U": {"Vzz_1e21_V_per_m2": 52.6, "asymmetry": 0.0, "Vzz_axis": "along c"}, "N1": {"Vzz_1e21_V_per_m2": 1.45, "asymmetry": 0.0, "isotope": "14N", "quadrupole_coupling_size_MHz": 0.717, "highest_NQR_line_MHz": 0.538}, "N2": {"Vzz_1e21_V_per_m2": 1.27, "asymmetry": 0.31, "isotope": "14N", "quadrupole_coupling_size_MHz": 0.625, "highest_NQR_line_MHz": 0.518}}}, "ground_state": {"method": "r²SCAN", "program": "dft", "energy_above_hull_meV_per_atom": 34, "magnetic_order": "none"}, "run_times": {"this_property": ["r²SCAN single point with electric field gradients (15 atoms, 5×5×5 k-mesh, 800 eV cutoff): 60 s on 4 vCPUs (Intel Xeon)."]}}